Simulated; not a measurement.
{"formula": "Ti3Bi", "space_group": "Pm-3n", "property": "orbital make-up of the electronic states", "method": {"name": "r²SCAN, with Löwdin's projections of the states", "program": "our DFT code", "known_error": "In our tests on 61 crystals, our DFT code and VASP agreed within 0.05 eV on a centre and 1 point on a share nine times in ten, but another choice of orbitals often changes a share by 10 to 60% of itself, and typically moves a centre by 0.1 eV, or by 0.3 for an early metal's d and 0.7 for a metal's p."}, "notes": ["Our DFT code projects the states on free atoms' orbitals, made orthogonal by Löwdin's method, and our own script averages over energy, so counts and shares are approximate.", "A shell's centre is the mean energy of the middle 80% of its filled states, over all its element's atoms, and its marks are the means around their 10% and 90% points. Its count includes its share of the bonds, so a formally empty shell has one too.", "Energies are from the Fermi level, and states are counted down to −17 eV. A shell may have gaps between its marks, so its centre is a mean and needn't be a level. Weight in a distant band can pull a mark far out, and the centre too.", "Densities of states are of both spins, and are converged to about 5%, except beside narrow peaks and in dips. Those at the Fermi level are averaged over about 0.1 eV, so beside a steep edge they take in its tail.", "The rest of the states lies in shells that aren't named, such as most elements' outer s, or in no orbital, as between the atoms. Most metals' empty p shells aren't projected on, so their neighbours' counts and shares take in part of that weight.", "These states are calculated without spin–orbit coupling, which would split Bi 6p.", "The remaining notes are on the crystal's structure and ground state.", "r²SCAN can give a metal moments that are too large, or that the real one lacks, and can choose the wrong order."], "structure": {"cell": {"a": 5.312}, "sites": [["Ti", "6c", 0.25, 0, 0.5], ["Bi", "2a", 0, 0, 0]], "relaxed_in": "r²SCAN", "starting_structure": "a calculated one from the Alexandria database"}, "values": {"filled_shells": {"Ti 3d": {"electrons_per_atom": 3.0, "centre_eV": -1.3, "lower_mark_eV": -3.9, "upper_mark_eV": -0.3}, "Bi 6s": {"electrons_per_atom": 1.6, "centre_eV": -12.16, "lower_mark_eV": -12.5, "upper_mark_eV": -10.6}, "Bi 6p": {"electrons_per_atom": 3.8, "centre_eV": -4.03, "lower_mark_eV": -5.4, "upper_mark_eV": -2.4}}, "states_at_the_fermi_level_per_eV_per_atom": 0.52, "mean_states_per_eV_per_atom_in_ranges_from_the_fermi_level": {"−1.5 to 0 eV": 1.17, "−0.3 to 0 eV": 0.96, "0 to 0.3 eV": 0.63, "0 to 1.5 eV": 0.97}, "shares_at_the_fermi_level_percent": {"Ti 3d": 91, "Bi 6p": 3, "the rest": 7}, "states_at_the_fermi_level_per_eV_per_atom_of_its_element": {"Ti 3d": 0.63, "Bi 6s": 0.003, "Bi 6p": 0.054}}, "ground_state": {"method": "r²SCAN", "program": "our DFT code", "energy_above_hull_meV_per_atom": 2, "magnetic_order": "ferromagnetic"}, "notes_on_the_results": {"notes": ["Within 1.5 eV of the Fermi level the density of states, per eV and atom and averaged over about 0.1 eV, is highest (1.56) at −1.20 eV. It stays above half of that from −1.78 to −0.12 eV, which reaches beyond those 1.5 eV. Within 1.5 eV of the Fermi level it is lowest (0.52) at the Fermi level."]}, "run_times": {"this_property": ["Our DFT code, r²SCAN single point with density of states (8 atoms, 7×7×7 k-mesh, 13×13×13 k-mesh for the density of states, spin-polarised): 15 s on 16 vCPUs (AMD EPYC)."]}}